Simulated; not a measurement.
{"material": "Pm-3m LaSn₃(111) on Pm-3n V₃Si(111)", "family": "joints between two conductors", "design": {"substrate": "V3Si", "film": "LaSn3", "fit": 1}, "method": "One abrupt interface between two stoichiometric slabs in vacuum, at 0 K, with the film strained to the substrate. Indices are on the axes of each space group's standard setting. Each crystal was relaxed beforehand in r²SCAN+rVV10 in VASP. The learned potential PET-MAD ranked its faces and endings, and with D3 chose the arrangement, and but for magnetic metals and some other magnets set the film's thinning and inner displacements and each slab's far face, which DFT holds as they are. r²SCAN+rVV10 in our DFT code (PAW, 480 eV, dipole correction) relaxed up to 6 Å on each side of the interface, and the same atoms of each slab alone, for up to three pairs of endings. The values are those of the pair with the highest work of separation less the cost of its two cuts, which is the potential's less what the bare slabs gain in DFT.", "check_against_measurements": {"summary": "The works were compared with published values for 30 pairs. The 6 pairs of solid elements, whose values rest on estimated surface energies, were 0.27 J/m² off (root mean square), but the 24 of a metal on a carbide, nitride or boride, mostly measured as liquid drops and then raised by 28% (the median by which the solid metals' calculated surface energies exceed their liquids' measured surface tensions), were 1.3 J/m² too high on average, and their differences hardly beat predicting none (1.15 against 1.26 J/m²). The work functions of 41 faces, nearly all of elements, were 0.31 eV off, and 0.11 eV too low on average. Works between other compounds, and the distance, are unchecked. About a fifth of the library was added after this comparison: most of its magnets, ordered alloys and semimetals, every crystal of over 24 atoms, and those with Pr, Nd or a noble gas.", "properties": {"work of separation": {"bar": "missed, with an error in a change of 1.18 J/m², against a bar of 0.45 and 1.44 for predicting no change", "least_change_taken_as_resolved": "1.45 J/m²"}, "contact potential": {"bar": "missed, with an error in a change of 0.41 eV, against a bar of 0.30 and 0.82 for predicting no change", "least_change_taken_as_resolved": "0.45 eV"}}}, "warnings": ["V₃Si is taken to have no magnetic order, and so has no spin here, whether or not r²SCAN would give it a moment.", "Nothing tests how far the two crystals would react in time, or whether this interface could be grown. Other faces, endings or oxygen contents can give very different values."], "substrate": {"formula": "V3Si", "space_group": "Pm-3n", "lattice_lengths_A": [4.673, 4.673, 4.673], "face": "(111)", "cells_in_the_ending": 1, "outer_planes_before_relaxing": "V₃, Si at 0.7 Å, V₃ at 1.3 Å, Si at 2.0 Å", "on_the_relaxed_bare_face": "each element's outermost atom lies at a depth of 0.0 Å for V and 0.6 Å for Si", "bare_work_function_eV": 3.91}, "film": {"formula": "LaSn3", "space_group": "Pm-3m", "lattice_lengths_A": [4.781, 4.781, 4.781], "face": "(111)", "cells_in_the_ending": 1, "outer_planes_before_relaxing": "LaSn₃, LaSn₃ at 2.8 Å", "on_the_relaxed_bare_face": "each element's outermost atom lies at a depth of 0.0 Å for Sn and 0.2 Å for La", "note": "The lattice lengths are the unstrained crystal's, and the bare levels the strained film's.", "bare_work_function_eV": 3.79}, "fit": "1 cell of LaSn₃(111) on 1 of V₃Si(111), with [1-10] along [10-1], in 37.8 Å² and 56 atoms; the film is strained by −2.2% and −2.2% in the plane and +1.9% along its normal", "values": {"work_of_separation_J_per_m2": 2.68, "shortest_distance_across_A": 2.68, "contact_potential_eV": -0.12}, "standard_errors": {}, "definitions": {"work_of_separation_J_per_m2": "The energy to part the interface into two relaxed slabs, with the film still strained.", "shortest_distance_across_A": "The shortest distance between an atom of the substrate and one of the film.", "contact_potential_eV": "The film's work function less the substrate's, on the bare faces that join."}, "search": ["the learned potential PET-MAD, with D3's dispersion, relaxed 32 placings of 2 pairs of endings, and has a work of separation of 3.06 J/m² for this one", "V₃Si ends, before relaxing and in one cell of its face, in V₃, Si at 0.7 Å, V₃ at 1.3 Å, Si at 2.0 Å", "LaSn₃ ends, before relaxing and in one cell of its face, in LaSn₃, LaSn₃ at 2.8 Å"], "other_endings": ["in the same DFT with V₃Si ending in Si, V₃ at 0.7 Å, Si at 1.3 Å, V₃ at 2.0 Å, which ranks 0.29 J/m² behind: contact potential −0.30 eV and work of separation 2.38 J/m², with a bare work function of 4.09 eV for V₃Si and Sn–Si nearest across (its joined cell's furthest atom, of Sn, moved 0.56 Å)"], "bonding": "shortest distance across 2.68 Å (Sn–V, the film's atom first); contacts within 1.17 times their covalent radii and 0.7 Å of both atoms' shortest: Sn–V 29.1 per nm² at 2.68–3.08 Å, La–V 7.9 per nm² at 3.15–3.79 Å, La–Si 2.6 per nm² at 3.53 Å", "structure": {"cell_A": [[6.609, 0.0, 0.0], [-3.305, 5.724, 0.0], [0.0, 0.0, 38.4]], "symbols": "Si V V V Si V V V Si V V V Si V V V Si V V V Si V V V Si V V V Si V V V Si V V V La Sn Sn Sn La Sn Sn Sn La Sn Sn Sn La Sn Sn Sn La Sn Sn Sn", "substrate_atoms": 36, "positions_from_the_learned_potential_A": [[3.3, 5.72, 7.0], [4.23, 3.27, 7.57], [1.66, 2.03, 7.57], [4.01, 0.43, 7.57], [-0.0, 3.82, 8.32], [2.53, 4.22, 8.81], [1.68, 0.08, 8.8], [5.69, 1.42, 8.8], [3.3, 1.91, 9.53], [0.85, 5.28, 10.19], [-1.69, 3.82, 10.19], [0.84, 2.35, 10.19], [6.61, 0.0, 10.83], [2.47, 0.47, 11.52], [4.96, 1.9, 11.52], [2.48, 3.35, 11.52], [0.0, 3.82, 12.18], [0.83, 1.43, 12.85], [4.96, -0.0, 12.85], [4.13, 4.29, 12.85], [3.3, 1.91, 13.54], [-0.82, 2.37, 14.18], [1.67, 3.82, 14.17], [-0.84, 5.26, 14.18], [0.0, 0.0, 14.87], [4.14, 3.36, 15.54], [1.63, 1.88, 15.55], [4.17, 0.48, 15.55], [0.0, 3.82, 16.12], [2.43, 4.33, 16.85], [-1.66, 5.67, 16.92], [-0.75, 1.46, 16.92], [3.31, 1.92, 17.42], [0.61, 5.28, 18.09], [-1.47, 3.65, 18.15], [0.96, 2.63, 18.1], [2.13, 4.93, 31.2], [3.86, 2.11, 31.4], [0.41, 2.1, 31.39], [-1.17, 4.83, 31.4], [2.13, 1.11, 28.49], [0.42, 3.94, 28.62], [3.84, 3.94, 28.61], [5.44, 1.18, 28.62], [-1.17, 3.02, 25.81], [0.49, 0.16, 25.82], [3.79, 0.16, 25.81], [2.14, 3.02, 25.81], [2.12, 4.96, 22.99], [3.83, 2.13, 23.03], [0.49, 2.06, 23.15], [-1.21, 4.91, 23.15], [2.09, 1.02, 20.51], [0.2, 3.87, 20.5], [3.0, 4.39, 19.58], [5.34, 1.41, 19.85]], "relaxed_positions_A": [[3.3, 5.72, 7.0], [4.23, 3.27, 7.57], [1.66, 2.03, 7.57], [4.01, 0.43, 7.57], [-0.0, 3.82, 8.32], [2.53, 4.22, 8.81], [1.68, 0.08, 8.8], [5.69, 1.42, 8.8], [3.3, 1.91, 9.53], [0.85, 5.28, 10.19], [-1.69, 3.82, 10.19], [0.84, 2.35, 10.19], [6.61, 0.0, 10.83], [2.47, 0.47, 11.52], [4.96, 1.9, 11.52], [2.48, 3.35, 11.52], [0.0, 3.82, 12.18], [0.83, 1.43, 12.85], [4.96, 0.0, 12.85], [4.13, 4.29, 12.85], [3.3, 1.91, 13.54], [-0.83, 2.36, 14.21], [1.68, 3.83, 14.21], [-0.86, 5.27, 14.2], [-0.0, 0.0, 14.87], [4.15, 3.38, 15.53], [1.6, 1.89, 15.53], [4.16, 0.46, 15.54], [-0.01, 3.82, 16.14], [2.41, 4.33, 16.87], [-1.67, 5.66, 16.97], [-0.76, 1.48, 16.91], [3.3, 1.91, 17.38], [0.58, 5.29, 18.14], [-1.5, 3.65, 18.18], [0.99, 2.63, 18.12], [2.19, 4.92, 31.37], [3.92, 2.11, 31.57], [0.47, 2.1, 31.56], [-1.11, 4.83, 31.56], [2.19, 1.11, 28.66], [0.49, 3.94, 28.78], [3.9, 3.94, 28.78], [5.5, 1.18, 28.79], [-1.1, 3.02, 25.98], [0.55, 0.15, 25.98], [3.85, 0.15, 25.98], [2.2, 3.02, 25.98], [2.16, 4.92, 23.19], [3.86, 2.09, 23.15], [0.54, 2.04, 23.28], [-1.15, 4.92, 23.27], [2.1, 1.01, 20.57], [0.19, 3.82, 20.56], [3.0, 4.37, 19.67], [5.36, 1.37, 19.82]], "largest_force_eV_per_A": 0.039}, "run_times": ["structure search with the learned potential PET-MAD and D3 (56 atoms): 129 s on 16 vCPUs (Intel Xeon).", "r²SCAN+rVV10 relaxation of a slab in our DFT code, 5 runs (20 to 56 atoms): 62 to 315 s each on 16 vCPUs (AMD EPYC, Intel Xeon).", "r²SCAN+rVV10 single point of a slab in our DFT code, 5 runs (20 to 56 atoms): 19 to 117 s each on 16 vCPUs (AMD EPYC, Intel Xeon)."]}